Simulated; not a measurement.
{"formula": "CsRbAu4P2", "space_group": "I-4m2", "property": "orbital make-up of the electronic states", "method": {"name": "r²SCAN+rVV10, with Löwdin's projections of the states", "program": "our DFT code", "known_error": "In our tests on 61 crystals, our DFT code and VASP agreed within 0.05 eV on a centre and 1 point on a share nine times in ten, but another choice of orbitals often changes a share by 10 to 60% of itself, and typically moves a centre by 0.1 eV, or by 0.3 for an early metal's d and 0.7 for a metal's p."}, "notes": ["Our DFT code projects the states on free atoms' orbitals, made orthogonal by Löwdin's method, and our own script averages over energy, so counts and shares are approximate.", "A shell's centre is the mean energy of the middle 80% of its filled states, over all its element's atoms, and its marks are the means around their 10% and 90% points. Its count includes its share of the bonds, so a formally empty shell has one too.", "Energies are from the valence-band top, and states are counted down to −12 eV, or −17 for Cs 5p, Rb 4p and P 3p. A shell may have gaps between its marks, so its centre is a mean and needn't be a level. Weight in a distant band can pull a mark far out, and the centre too.", "The shares of the highest filled and the lowest empty state are means over any states that are degenerate with them. Those within 0.3 eV can differ, since a flatter band nearby can outweigh that state.", "The empty d shell of Cs isn't projected on, so the other atoms' shares take in part of that weight.", "These states are calculated without spin–orbit coupling, which would split Au 5d, Cs 5p and Rb 4p.", "The remaining notes are on the crystal's structure and ground state.", "The gap in r²SCAN+rVV10 is typically 20 to 30% too narrow, by our tests.", "With spin–orbit coupling a gap in r²SCAN+rVV10 is usually too narrow, so it needn't be nearer the real one than the gap without."], "caution": "Some of these results are doubtful; see the notes after them.", "structure": {"cell": {"a": 5.925, "c": 14.412}, "sites": [["Cs", "2a", 0, 0, 0], ["Rb", "2c", 0, 0.5, 0.25], ["Au", "8i", 0.2485, 0, 0.3741], ["P", "2b", 0, 0, 0.5], ["P", "2d", 0, 0.5, 0.75]], "relaxed_in": "r²SCAN+rVV10", "starting_structure": "a calculated one from the Open Quantum Materials Database"}, "values": {"filled_shells": {"Cs 5p": {"electrons_per_atom": 6.0, "centre_eV": -9.27, "lower_mark_eV": -9.4, "upper_mark_eV": -9.2}, "Rb 4p": {"electrons_per_atom": 6.0, "centre_eV": -12.09, "lower_mark_eV": -12.2, "upper_mark_eV": -12.0}, "Au 5d": {"electrons_per_atom": 9.7, "centre_eV": -4.02, "lower_mark_eV": -5.7, "upper_mark_eV": -2.8}, "P 3p": {"electrons_per_atom": 4.2, "centre_eV": -3.08, "lower_mark_eV": -6.7, "upper_mark_eV": -0.5}}, "shares_within_0.3_eV_of_the_valence_band_top_percent": {"Au 5d": 39, "P 3p": 34, "the rest": 27}, "shares_within_0.3_eV_of_the_conduction_band_bottom_percent": {"P 3p": 3, "Au 5d": 3, "the rest": 94}, "shares_of_the_highest_filled_state_percent": {"Au 5d": 43, "P 3p": 21, "the rest": 36}, "shares_of_the_lowest_empty_state_percent": {"Au 5d": 1, "P 3p": 1, "the rest": 98}}, "ground_state": {"method": "r²SCAN+rVV10", "program": "our DFT code", "energy_above_hull_meV_per_atom": 25, "magnetic_order": "none"}, "notes_on_the_results": {"notes": ["The highest energy at which Cs 5p holds most of the states is −9.17 eV, and the next band begins 1.10 eV above that. The highest energy at which Rb 4p holds most of the states is −11.92 eV, with no empty range between that and the next filled states.", "The rest of the states lies in shells that aren't named, such as most elements' outer s, or in no orbital, as between the atoms. At the conduction-band bottom it is so large that the named shells are a poor description. Most metals' empty p shells aren't projected on, so their neighbours' counts and shares take in part of that weight.", "The remaining notes are on the crystal's structure and ground state.", "The crystal's relaxation began in space group I-4 with 8 atoms in the primitive cell, and ended within 0.03 Å of the higher symmetry of space group I-4m2."]}, "run_times": {"this_property": ["Our DFT code, r²SCAN+rVV10 single point with density of states (8 atoms, 5×5×5 k-mesh, 10×10×10 k-mesh for the density of states): 32 s on 16 vCPUs (Intel Xeon)."]}}